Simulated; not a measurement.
{"formula": "Mg2Ga2Al3", "space_group": "Cmmm", "property": "electric field gradients and quadrupole couplings", "method": {"name": "r²SCAN", "program": "dft", "known_error": "In our tests on 74 crystals, 83 quadrupole couplings of various elements lay typically 10% from the measured ones, and within 25% four times in five, though small ones can be far off."}, "notes": ["The gradients are for atoms at rest. Vzz is the tensor's principal value of largest size. A coupling is the size of eQVzz/h, for the isotope's tabulated quadrupole moment Q (Stone, IAEA, INDC(NDS)-0833, 2021). A site's number counts its element's sites in the structure's order."], "caution": "Some of these results are doubtful; see the notes after them.", "structure": {"cell": {"a": 4.117, "b": 19.847, "c": 3.014}, "sites": [["Mg", "4i", 0, 0.1487, 0], ["Ga", "4j", 0, 0.2905, 0.5], ["Al", "2a", 0, 0, 0], ["Al", "4j", 0, 0.4315, 0.5]], "relaxed_in": "r²SCAN", "starting_structure": "a calculated one from the Alexandria database"}, "values": {"sites": {"Mg": {"Vzz_1e21_V_per_m2": 0.41, "asymmetry": 0.25, "isotope": "25Mg", "quadrupole_coupling_size_MHz": 1.97, "highest_NQR_line_MHz": 0.585}, "Ga": {"Vzz_1e21_V_per_m2": -4.18, "asymmetry": 0.74, "isotope": "69Ga", "quadrupole_coupling_size_MHz": 17.3, "highest_NQR_line_MHz": 9.41}, "Al1": {"Vzz_1e21_V_per_m2": 0.75, "asymmetry": 0.23, "Vzz_axis": "along c (towards a neighbouring Al)", "isotope": "27Al", "quadrupole_coupling_size_MHz": 2.64, "highest_NQR_line_MHz": 0.785}, "Al2": {"Vzz_1e21_V_per_m2": -0.41, "asymmetry": 0.8, "Vzz_axis": "along b (along its bonds to Al and Ga)", "isotope": "27Al", "quadrupole_coupling_size_MHz": 1.45, "highest_NQR_line_MHz": 0.396}}}, "ground_state": {"method": "r²SCAN", "program": "dft", "energy_above_hull_meV_per_atom": 73, "magnetic_order": "none"}, "notes_on_the_results": {"notes": ["At Al1, a coarser mesh of k-points changes the gradient by 5%.", "By Löwdin's projections, Al1's p orbital along the axis of Vzz holds 0.66 electrons, and the two across it 0.75 each on average; Al2's p orbital along the axis of Vzz holds 0.76 electrons, and the two across it 0.79 each on average. These counts move charge from anions to cations, so they compare only between sites with like neighbours, and to about 0.03 electron. In our tests an imbalance of under 0.2 electron followed the gradient poorly.", "At Mg and Ga, a coarser mesh of k-points may change the gradient by up to a quarter, or by 0.04 × 10²¹ V/m² where it is small.", "Where the asymmetry is near 1, Vzz's sign and axis say little."]}, "run_times": {"this_property": ["r²SCAN single point with electric field gradients, 2 runs (7 atoms): 8 s (1,536 k-points) and 13 s (3,240 k-points) on 16 vCPUs (Intel Xeon).", "r²SCAN single point (7 atoms, 720 k-points): 26 s on 4 vCPUs (Intel Xeon).", "Together these used 7.3 vCPU-minutes."]}}